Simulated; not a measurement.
{"formula": "Li5TaO5", "space_group": "C2/m", "property": "point defect", "of": {"defect": "W on Ta's site"}, "method": {"name": "DD-RSH-CAM supercell at one k-point, with the atoms held where r²SCAN left them after a search in PBEsol, and corrected for its size", "program": "VASP 6.6.1, with our DFT code for the band gap and the permittivities, and pydefect 0.10.1 for the correction", "known_error": "Seventeen donors' levels were 0.19 eV from measured ones on average, but the six deeper than 0.1 eV were 0.4 off and the worst 1.7."}, "notes": ["Charges from +1 to −1 were calculated, in a supercell of 88 atoms whose images lie 9.7 Å apart. There, at one mean-value k-point, away from Γ, VASP relaxed eleven defect structures with PBEsol, and then, with r²SCAN, the best at each charge that the defect held. A relaxation stops, often at its first step in the second functional, once it is predicted to gain under 4 meV more in the first or 8 meV in the second, and that gain is counted. One that runs out of steps may have up to 50 meV left. The size correction (after Kumagai and Oba) uses a static permittivity of 12 to 33 by axis.", "Where W has a partly filled d or f shell, its levels are less sure, since its structures and spins come from semilocal functionals, and a hybrid too can misplace such a shell.", "Each charge's spin was chosen at a k-point that splits degenerate levels, and in PBEsol unless another came close there, so a higher one may be the true one. Only the nearest neighbours are listed, so longer bonds may be left out.", "Spin–orbit coupling is left out, though it is strong in the 5d shell of W, so any level or spin that involves that shell is less sure.", "The remaining notes are on the crystal's structure and ground state.", "In a wide-gap oxide of Ti, V, Nb, Ta, Mo or W, the gap in r²SCAN is typically 0 to 15% below the measured edge of absorption, by our tests."], "caution": "Some of these results are doubtful; see the notes after them.", "values": {"host_band_gap_eV": 7.3, "stable_charges": [1, 0, -1], "transition_levels": [{"charges": "+1/0", "above_valence_band_eV": 4.39, "below_conduction_band_eV": 2.92}, {"charges": "0/-1", "above_valence_band_eV": 5.4, "below_conduction_band_eV": 1.91}]}, "structure": {"cell": {"a": 9.709, "b": 3.993, "c": 5.794, "beta": 108.64}, "sites": [["Li", "2a", 0, 0, 0], ["Li", "4i", 0.2856, 0, 0.1535], ["Li", "4i", 0.3081, 0, 0.6393], ["Ta", "2c", 0, 0, 0.5], ["O", "2d", 0, 0.5, 0.5], ["O", "4i", 0.1459, 0, 0.3265], ["O", "4i", 0.1569, 0, 0.8177]], "relaxed_in": "r²SCAN", "starting_structure": "a calculated one from the Materials Project"}, "ground_state": {"method": "r²SCAN", "program": "our DFT code", "energy_above_hull_meV_per_atom": 4, "magnetic_order": "none"}, "notes_on_the_results": {"notes": ["VASP then ran DD-RSH-CAM on three of the defect's structures and on the perfect cell, with the atoms held. Those are the states that were stable in r²SCAN or might become so, with any other spin that lay lowest in PBEsol but that neither of the two could hold, and the hybrid hasn't tested any other charge. The valence-band top is the perfect cell's highest level, moved by r²SCAN's step from its k-point to the true top, and the gap of 7.3 eV is DD-RSH-CAM's by our DFT code. These values leave out spin–orbit coupling, which narrows the ground state's gap by 0.05 eV. DD-RSH-CAM's share of exact exchange falls from 100% at short range to 30% at long range, which is the inverse of the crystal's electronic permittivity, and is half way between at 0.4 Å. Where a band edge is made of d levels whose shell isn't full, DD-RSH-CAM's gap can be far too wide: by 1 to 3 eV in the monoxides from MnO to NiO (Liu et al., 2020, J. Phys.: Condens. Matter 32, 015502). In our tests it is 0.7 eV too wide in TiO₂, whose shell is empty, and in LiCoO₂, whose cobalt has no moment, it is 6.5 eV where HSE06 gives 4.2.", "As the Fermi level rises through the gap, the defect's charge goes from +1 to 0, then −1. (+1/0) lies 4.39 eV above the valence-band top and 2.92 eV below the conduction-band bottom. (0/−1) lies 5.40 eV above the valence-band top and 1.91 eV below the conduction-band bottom.", "Counting from the valence-band top, the study from r²SCAN's energies, in HSE06's gap of 5.4 eV, has (+1/0) at 3.73 eV; (0/−1) at 4.52 eV. That puts (+1/0) 1.63 eV and (0/−1) 0.85 eV below HSE06's conduction-band bottom.", "At a charge of +1, it has 6 O at 1.92 to 1.94 Å, where Ta had 6 O at 1.99 Å. At a charge of 0, with one unpaired electron and 81% of the atoms' spin on one W, it has 6 O at 1.92 to 2.01 Å, where Ta had 6 O at 1.99 Å. At a charge of −1, with two unpaired electrons and 88% of the atoms' spin on one W, it has 6 O at 2.00 to 2.03 Å, where Ta had 6 O at 1.99 Å.", "At a charge of −1, DD-RSH-CAM leaves a force of 1.1 eV/Å, net of any in the perfect cell, on an atom, so that state might gain up to some tenths of an eV by relaxing.", "The remaining notes are on the crystal's structure and ground state.", "Learned potentials relaxed some other structures of this formula and put them higher, and DFT didn't calculate them, so one may still be lower."]}, "run_times": {"this_property": ["Our DFT code, r²SCAN DFPT permittivity and Born charges with their ground state (11 atoms, 100 k-points, further k-points of its own for the field's response): 9 s on 16 vCPUs (AMD EPYC).", "Our DFT code, RPA@r²SCAN dielectric matrix at one q-point with its ground state (11 atoms, 6 k-points, 955 empty bands, 150 eV screening cutoff): 10 s on 16 vCPUs (AMD EPYC).", "Our DFT code, DD-RSH-CAM single point (11 atoms, 50 k-points): 19 s on 16 vCPUs (AMD EPYC).", "Our DFT code, DD-RSH-CAM's screened stand-in single point with band energies (11 atoms, 50 k-points, bands at 5 k-points): 40 s on 16 vCPUs (AMD EPYC).", "Our DFT code, r²SCAN single point (11 atoms, 100 k-points): 6 s on 4 vCPUs (AMD EPYC).", "Our DFT code, HSE06 single point with band energies (11 atoms, 50 k-points, bands at 5 k-points): 25 s on 16 vCPUs (AMD EPYC).", "Our DFT code, r²SCAN single point with band energies (11 atoms, 240 k-points, bands at 4 k-points): 8 s on 4 vCPUs (AMD EPYC).", "Our DFT code, r²SCAN DFPT Γ-point phonons, permittivity and Born charges with their ground state (11 atoms, 100 k-points, further k-points of its own for the field's response): 19 s on 16 vCPUs (AMD EPYC).", "pydefect, finite-size charge corrections, 13 runs: 2 to 3 s each on 4 vCPUs (AMD EPYC), summing to 37 s.", "Its runs, timed or not, include those on the perfect crystal, and the semilocal search for the defect's structures."]}}